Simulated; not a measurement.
{"formula": "La2IrPdAu", "space_group": "P4/nmm", "property": "Mössbauer parameters", "of": {"nucleus": "193Ir"}, "method": {"name": "r²SCAN", "program": "dft", "known_error": "These runs use's own PAW data, which differ from the ground state's."}, "notes": ["Spin–orbit coupling is left out, which can move the gradients at and beside Ir and Au. In our tests it moved some heavy elements' by next to nothing, and Bi's in Bi₂Se₃ by over half."], "values": {"sites": {"Ir": {"isomer_shift_mm_per_s": 3.41, "quadrupole_splitting_mm_per_s": 1.7, "Vzz_1e21_V_per_m2": 11.0, "asymmetry": 0, "Vzz_axis": "along c (towards a neighbouring La)"}}}, "structure": {"origin_choice": 2, "cell": {"a": 4.281, "c": 13.235}, "sites": [["La", "2c", 0.25, 0.25, 0.1796], ["La", "2c", 0.25, 0.25, 0.6097], ["Ir", "2c", 0.25, 0.25, 0.3843], ["Pd", "2a", 0.75, 0.25, 0], ["Au", "2c", 0.25, 0.25, 0.8624]], "relaxed_in": "r²SCAN", "starting_structure": "a calculated one from the Alexandria database"}, "ground_state": {"method": "r²SCAN", "program": "dft", "energy_above_hull_meV_per_atom": 79, "magnetic_order": "none"}, "notes_on_the_results": {"notes": ["The parameters are for atoms at rest. Velocities are for the γ ray of 73 keV. The splitting has the sign of eQVzz, for the ground level's tabulated quadrupole moment Q of +751 mb (Stone, IAEA, INDC(NDS)-0833, 2021).", "By Löwdin's projections in the DFT code, Ir's d orbitals hold 8.24 electrons, and dxy + dx²−y² − (dxz + dyz)/2 − dz² is +0.08, with z along the axis of Vzz. These counts move charge from anions to cations, so they compare only between sites with like neighbours, and to about 0.03 electron. A positive imbalance makes Vzz more positive, but uneven p orbitals, which aren't counted, often outweigh it.", "The isomer shift is against Ir metal, from the density at the nucleus by a straight line that is fitted to the measured shifts of 7 sites. So few sites make the known error itself unsure, and five of them are complex ions, which we calculated in salts of our own choice."]}, "run_times": {"this_property": ["r²SCAN single point with electric field gradients (10 atoms, 1,600 k-points): 2.1 min on 4 vCPUs (Intel Xeon).", "r²SCAN single point with electric field gradients on a coarser k-mesh as a check (10 atoms, 768 k-points): 1.9 min on 4 vCPUs (Intel Xeon).", "r²SCAN single point (10 atoms, 384 k-points): 53 s on 4 vCPUs (Intel Xeon).", "Together these used 19 vCPU-minutes."]}}